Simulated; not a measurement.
{"film": "amorphous Ga–Zn oxide (Ga:Zn = 1:2)", "defect": "one H in an oxygen vacancy", "method": "Plane-wave PAW DFT in VASP 6.6.1, with the potentials In_d, Ga_d_GW, Zn, O and H, at 450 eV, in a periodic amorphous cell of about 72 metal atoms, made self-consistent at the one k-point (¼, ¼, ¼). Each run begins with a rough one in PBEsol, which in a charged cell gives a BRMIX warning, as it starts from neutral atoms. Every run is a single point at a structure that r²SCAN relaxed in our DFT code, in a cell that a learned potential had quenched. A defect's structure is a minimum from a search about one site. It needn't be the lowest there, nor its charge the stable one. The cell has one defect for about 100 O, and a uniform background cancels any charge. Its O are matched to the perfect film's by the least movement, which also names any vacant site, and a distance from the defect is from the nearest of that site and its H. r²SCAN and LAK are meta-GGAs, and HSE06 is a screened hybrid. A shift is a core electron's binding energy, as XPS sees it, less its element's mean in the perfect cell. An initial-state shift has no hole, and is that of the depth of r²SCAN's 1s level, for the metals too. A shift with the hole comes from the cost in total energy of taking an electron from one atom's O 1s, In 3d, Ga 2p or Zn 2p shell and out of the cell, while the valence electrons relax, without spin, and the atoms and the other core electrons are held. That cost less the 1s level's depth is set against its mean over eight O, or two atoms of that metal, drawn at random from the perfect cell, and the difference is added to the initial-state shift. A defect's cell is aligned with the perfect one on the levels of the half of the atoms that lie furthest from the defect. The atoms described are any hydroxyl's O, the nearest metal to any H on metal and, where electrons are trapped, the nearby metal or pair of metals whose spheres gain most s electrons in r²SCAN. Beside an H, those must also match the metals that hold the electrons in our DFT code. If that leaves no O or no metal, the most changed one is added, which is that within 4 Å whose 1s level the defect moves most, up or down. In, Ga and Zn count as bonded to O within 2.65, 2.35 and 2.5 Å, and to H within 2.45, 2.2 and 2.25, and H to O within 1.3.", "film's_making": "The film is modelled by 7 cubic, periodic and stoichiometric cells of 156 atoms, with no surface and no hydrogen of their own. A learned potential cooled each from a melt, at 30 K/ps from 1,900 to 700 K, at no pressure. Most compositions were cooled more slowly, but those like this one then tend to crystallise. 1 more of this film's cells was dropped for beginning to crystallise. r²SCAN relaxed the cells to zero pressure, though a cube keeps a shear stress of about 1 GPa, and aged them: it put a vacancy (neutral, and +2) or a proton at each O, or a hydride beside each metal atom, relaxed, undid that and relaxed again, and kept any form that was over 0.04 eV lower with no O–O or metal–metal bond. A wider search can still find lower ones. A sputtered or ALD film isn't made so, and its structure may differ.", "known_errors": "An initial-state shift can have the wrong sign beside a defect: in our first 450 or so defects, r²SCAN's hole added 0.4 to 1.0 eV at a hydroxyl, and took 0.3 to 1.0 eV from a metal with trapped electrons, 0.2 ± 0.1 from a hydride's metal and 0.1 ± 0.2 from an O beside a vacancy. Beside a charged defect that was alone, with no free carriers, the shifts would be roughly 0.2 eV higher for each positive charge and lower for each negative one, which can be 100% of them, and that isn't added. The few drawn atoms leave the zero of the shifts with a hole unsure by about 0.04 eV, or 8% of a shift of 0.5 eV. In five defects' cells, a cutoff of 600 eV or four k-points moved r²SCAN's shifts by at most 0.01 eV, or 2% of their mean size. Between gases, such shifts were within about 5% of those of PySCF with all electrons, though each metal had only two or three gases. No larger cell was tried, and no second code has repeated a film.", "lab_check": "Against hydroxyls' measured O 1s shifts in eight crystalline hydroxides and oxyhydroxides, r²SCAN's were 14% (0.16 eV) off on average, mostly too small, which passes our bar of 25%. LAK's and HSE06's were 12% off. In amorphous InGaZnO₄, ZnGa₂O₄ and ZnAl₂O₄, seven separations of O 1s from a metal's line, less the same in that metal's own oxide, were 92% (0.23 eV) off in r²SCAN, which misses that bar, though the sources themselves scatter by 0.1 to 0.3 eV. The shifts of metal–metal bonds in GaSe and InSe had the right sign and were 33% too small, but are too few for a test. No shift at a vacancy or a hydride was checked.", "series": "XPS shifts: single H atoms in oxygen vacancies in amorphous Ga–Zn oxide (Ga:Zn = 1:2)", "cell": {"name": "cell 2, site 134", "atoms_with_no_defect": "Ga24 Zn48 O84", "side_Å": 12.45, "film's_density_g/cm³": 5.14}, "charge": "+1", "hydrogen_is": "H on metal", "metals_about_the_vacant_site_in_the_perfect_film": "Zn4", "atoms_within_4_Å_of_the_defect_or_described_below,_by_their_numbers_in_this_cell,_xyz_in_Å": "the vacant site: 0.32 0.30 0.26; H 155: 0.00 0.00 0.00; Zn 63: 0.60 -1.42 -0.74; Zn 46: -0.63 1.52 -0.59; Zn 64: 1.54 -0.54 2.29; O 137: 2.96 -0.50 1.04; O 103: -0.01 3.18 0.26; O 74: -0.33 -1.57 -2.46; O 82: 2.42 1.66 -1.32; Zn 24: 1.44 2.73 1.56; Ga 1: 3.16 0.13 -0.70; O 114: 1.34 1.30 2.97; O 105: -0.35 1.72 -2.53; O 127: -2.59 1.60 -0.45; Zn 61: -3.19 -0.20 -0.02; Zn 48: -1.17 0.03 -3.05; O 78: 2.49 -1.31 -1.68; O 136: 0.27 -1.97 2.64; O 134: 1.24 -3.11 -0.08; O 111: -1.44 2.06 2.54; Zn 66: -1.53 -2.48 1.99; O 90: -2.89 -0.76 -1.97; O 109: -2.91 -1.07 1.83; O 138: -1.76 -3.19 0.07; Zn 35: 1.57 1.73 -3.07; Ga 7: -0.24 1.63 3.91; Ga 5: -1.02 3.69 1.80; Zn 62: -1.99 -2.59 -2.28; O 144: 3.25 2.89 1.10", "about_this_form": ["The perfect film here is a lower form of the cell, to which the search for this defect led, though the drawn atoms are the first form's."], "atoms": [{"line": "O 1s of atom 114", "is": "the most changed O within 4 Å", "neighbours_(and_how_many_O_each_metal_has)": "Ga at 1.87 Å (4 O), Zn at 1.97 Å (4 O), Zn at 2.02 Å (4 O), Zn at 2.05 Å (4 O)", "from_the_defect_Å": 3.07, "in_the_perfect_film": "Ga at 1.84 Å (4 O), Zn at 1.95 Å (4 O), Zn at 2.00 Å (4 O)", "moved_from_there_Å": 0.32, "initial-state_shift_in_r²SCAN_eV": 0.46, "of_which_the_change_from_the_perfect_film_eV": 0.64, "shift_with_the_hole_eV": {"r²SCAN": 0.48, "LAK": 0.47, "HSE06": 0.5}}, {"line": "Zn 2p of atom 63", "is": "the nearest metal to an H on metal", "neighbours": "O at 1.93, 1.96 and 2.11 Å; H at 1.71 Å; nearest metal Zn at 2.84 Å", "from_the_defect_Å": 1.71, "in_the_perfect_film": "O at 1.94, 1.96, 1.96 and 2.15 Å; nearest metal Zn at 2.82 Å", "moved_from_there_Å": 0.13, "initial-state_shift_in_r²SCAN_eV": 0.56, "of_which_the_change_from_the_perfect_film_eV": 0.55, "shift_with_the_hole_eV": {"r²SCAN": 0.17, "LAK": 0.15, "HSE06": 0.15}}], "other_atoms_within_4_Å": {"columns": "the atom (and its neighbours), its distance from the defect in Å, its initial-state shift in r²SCAN, and the change in that from the perfect film, in eV", "rows": ["Zn 46 (3 O and 1 H, was 4 O) 1.75 0.38 0.48", "Zn 64 (4 O) 2.52 0.16 0.30", "O 137 (GaZn2) 2.86 -0.36 0.06", "O 103 (GaZn3) 2.89 0.57 0.27", "O 74 (Zn4) 2.94 -0.23 -0.13", "O 82 (GaZn2, was GaZn3) 2.96 -0.52 -0.53", "Zn 24 (4 O) 2.98 0.23 0.02", "Ga 1 (4 O) 3.00 -0.47 -0.22", "O 105 (Zn4) 3.08 0.06 -0.10", "O 127 (GaZn2) 3.08 -0.12 -0.15", "Zn 61 (4 O) 3.20 0.40 -0.03", "Zn 48 (4 O) 3.27 0.02 -0.15", "O 78 (GaZn3) 3.27 -0.28 -0.01", "O 136 (Zn4) 3.29 0.14 0.02", "O 134 (Zn4) 3.35 -0.36 0.02", "O 111 (Ga2Zn) 3.38 -0.22 0.21", "Zn 66 (4 O) 3.53 0.09 -0.05", "O 90 (GaZn3) 3.58 0.27 -0.06", "O 109 (GaZn3) 3.60 0.52 0.04", "O 138 (GaZn3) 3.65 0.40 -0.06", "Zn 35 (4 O) 3.83 -0.56 -0.25", "Ga 7 (4 O) 3.93 -0.36 0.24", "Ga 5 (4 O) 3.96 0.05 0.47", "Zn 62 (5 O) 3.98 0.38 -0.04", "O 144 (GaZn2) 4.00 -0.29 0.09"]}, "initial-state_shifts_in_r²SCAN_of_the_cell's_83_O": {"mean_change_from_the_perfect_film_of_the_15_within_4_Å_eV": 0.02, "greatest_eV": {"here": 0.93, "at_the_same_sites_in_the_perfect_film": 0.92}, "number_over_+0.8_eV": {"here": 2, "at_the_same_sites_in_the_perfect_film": 3}}, "rough_addition_to_the_shifts_beside_the_defect_if_it_were_alone,_with_no_background_or_free_carriers,_as_a_point_charge_in_the_film's_calculated_static_permittivity_eV": 0.25, "mean_seconds_for_one_hole_on_16_vCPUs,_with_the_last_two_starting_from_r²SCAN's_orbitals": {"the start in PBEsol": 174, "r²SCAN": 252, "LAK": 372, "HSE06": 2046}, "run_times": ["r²SCAN ground state, with core levels and field gradients, in VASP, 2 runs (156 atoms): 497 to 676 s each on 16 vCPUs (AMD EPYC).", "single points with a core hole in r²SCAN, then LAK, then HSE06, in VASP, 2 runs (156 atoms): 2,597 to 3,096 s each on 16 vCPUs (AMD EPYC).", "LAK ground state, with core levels and field gradients, in VASP (156 atoms): 519 s on 16 vCPUs (AMD EPYC).", "HSE06 ground state, with core levels and field gradients, in VASP (156 atoms): 2,788 s on 16 vCPUs (Intel Xeon)."]}